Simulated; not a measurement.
{"formula": "Cu2ZnSnSe4", "space_group": "I-4", "property": "second-order optical susceptibility", "method": {"name": "r²SCAN perturbation theory to third order, for the electrons at low frequency with the ions held", "program": "The DFT code, with our own scripts for the figures over directions", "known_error": "The error of these figures isn't known, since our tests against measurement counted no such run."}, "notes": ["The response has local fields but no excitons, and keeps r²SCAN's own gap, which is about 0.1 eV on its k-mesh, though a mesh can miss the band edges.", "The remaining notes are on the crystal's structure and ground state.", "r²SCAN puts Cu's and Ag's filled d levels too high, so such a compound's gap is typically 0.6 to 1.1 eV too narrow, and can close."], "caution": "Some of these results are doubtful; see the notes after them.", "structure": {"cell": {"a": 5.7, "c": 11.378}, "sites": [["Cu", "2a", 0, 0, 0], ["Cu", "2c", 0, 0.5, 0.25], ["Zn", "2b", 0, 0, 0.5], ["Sn", "2d", 0, 0.5, 0.75], ["Se", "8g", 0.2333, 0.259, 0.1201]], "relaxed_in": "r²SCAN", "starting_structure": "a calculated one from the Materials Project"}, "values": {"powder_d_pm_per_V": null, "largest_d_with_pump_and_harmonic_polarised_alike_pm_per_V": null}, "ground_state": {"method": "r²SCAN", "program": "dft", "energy_above_hull_meV_per_atom": 6, "magnetic_order": "none"}, "notes_on_the_results": {"notes": ["This run failed a check, so its figures are only in these notes, as calculated, and aren't given as values. In r²SCAN the gap is only 0.08 eV, which is too small for us to rely on a response of third order. In r²SCAN the least direct gap is only 0.08 eV, which is too small for us to rely on a response of third order. The program's own bound on the numerical error of its third-order response, in r²SCAN, stayed over a quarter of the largest entry on the meshes that were tried.", "d = χ⁽²⁾/2 in pm/V, with x, y and z along a, b and c: d₁₄ = +266, d₃₁ = −18.4, and symmetry gives the rest.", "Kurtz and Perry's root mean square over orientations, as for a powder, is 225 pm/V. With the pump and its harmonic polarised alike, d reaches 307 pm/V, at θ = 55° from z and φ = −43° from x.", "The electrons' refractive index at low frequency is 3.686 for light polarised across c and 3.388 along it. Miller's ratio, the powder's d over the cube of the mean susceptibility of 11.9, is 0.134 pm/V.", "The k-points, the basis and the real-space grids leave an error of up to about 100% of the largest entry of χ⁽²⁾. That is the program's own bound, whose part from the k-points was 2 to 25 times the true error in our tests. Where copper's 3d shell is filled, it lies too high in r²SCAN, which tends to make the gap far too narrow, so the electrons' response may be several times too large.", "Spin–orbit coupling, which this response leaves out, closes the crystal's calculated gap, and if it closes the real one these values don't hold."]}, "run_times": {"this_property": ["r²SCAN DFPT Raman tensors and χ⁽²⁾ with their ground state, 2 runs (8 atoms, 8×8×8 k-mesh for the field's response in a reduced basis): 13 min (6×6×6 k-mesh) and 24 min (4×4×4 k-mesh) on 16 vCPUs."]}}